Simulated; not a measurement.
{"formula": "Zr2FeCo6", "space_group": "C2/m", "property": "magnetic moments under pressure", "method": {"name": "r²SCAN, from cells of slightly less and more volume with the shape and atoms relaxed, at 0 K", "program": "dft", "known_error": "In our tests of r²SCAN on three strongly magnetic metals, the net moment's fall with pressure was within 12% of the measured one in two of them, but three times too small in YFe₂, and in 29 crystals whose d ln m/d ln V was 1 or more, another meta-GGA found no magnetic order in half, and typically differed by a factor of two in the rest."}, "notes": ["The remaining notes are on the crystal's structure and ground state.", "r²SCAN puts the magnetic metals Cr, Fe and Co too low in energy beside many of their compounds, so one that has been made can seem unstable, most of all where that element is among its competing phases.", "r²SCAN can give a metal moments that are too large, or that the real one lacks, and can choose the wrong order."], "structure": {"cell": {"a": 4.776, "b": 8.157, "c": 6.335, "beta": 105.35}, "sites": [["Zr", "4i", 0.4048, 0, 0.7328], ["Fe", "2a", 0, 0, 0], ["Co", "4e", 0.25, 0.25, 0], ["Co", "8j", 0.1205, 0.1662, 0.3474]], "relaxed_in": "r²SCAN", "starting_structure": "a calculated one, made by putting other elements into a structure from the Materials Project or the Crystallography Open Database and relaxing it with the learned potential PET-OMat"}, "values": {"log_moment_slope_with_log_volume": 0.9, "hydrostatic_bulk_modulus_GPa": 162}, "ground_state": {"method": "r²SCAN", "program": "dft", "energy_above_hull_meV_per_atom": 73, "magnetic_order": "ferromagnetic"}, "notes_on_the_results": {"notes": ["With 2% less and more volume (steps of 0.02 in ln V), and the shape and atoms relaxed, in the same magnetic order, the pressure changes by +3.37 and −3.12 GPa, which is a bulk modulus of 162 GPa. Each 1% of volume changes a by 0.28%, b by 0.32% and c by 0.40%, and the angles too.", "The integral of the spin density's size, which is 1.69 μB per atom, changes by −1.86% when squeezed and by +1.75% when stretched, so d ln m/d ln V is 0.90. The net moment changes by −0.165 and +0.137 μB per formula unit."]}, "run_times": {"this_property": ["r²SCAN relaxation in a fixed cell, 9 runs (9 atoms, 756 k-points, spin-polarised): from 29 s (3 steps) to 2.5 min (4 steps) on 16 vCPUs, summing to 11 min."]}}